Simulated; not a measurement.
{"formula": "Cr4Fe", "space_group": "C2/m", "property": "orbital make-up of the electronic states", "method": {"name": "r²SCAN, with Löwdin's projections of the states", "program": "our DFT code", "known_error": "In our tests on 61 crystals, our DFT code and VASP agreed within 0.05 eV on a centre and 1 point on a share nine times in ten, but another choice of orbitals often changes a share by 10 to 60% of itself, and typically moves a centre by 0.1 eV, or by 0.3 for an early metal's d and 0.7 for a metal's p."}, "notes": ["Our DFT code projects the states on free atoms' orbitals, made orthogonal by Löwdin's method, and our own script averages over energy, so counts and shares are approximate.", "A shell's centre is the mean energy of the middle 80% of its filled states, over all its element's atoms, and its marks are the means around their 10% and 90% points. Its count includes its share of the bonds, so a formally empty shell has one too.", "Energies are from the Fermi level, and states are counted down to −12 eV, or −17 for Cr 3d. A shell may have gaps between its marks, so its centre is a mean and needn't be a level. Weight in a distant band can pull a mark far out, and the centre too.", "Densities of states are of both spins, and are converged to about 5%, except beside narrow peaks and in dips. Those at the Fermi level are averaged over about 0.1 eV, so beside a steep edge they take in its tail.", "The rest of the states lies in shells that aren't named, such as most elements' outer s, or in no orbital, as between the atoms. Most metals' empty p shells aren't projected on, so their neighbours' counts and shares take in part of that weight.", "The remaining notes are on the crystal's structure and ground state.", "r²SCAN puts the magnetic metals Cr, Fe and Co too low in energy beside many of their compounds, so one that has been made can seem unstable, most of all where that element is among its competing phases.", "r²SCAN can give a metal moments that are too large, or that the real one lacks, and can choose the wrong order."], "caution": "Some of these results are doubtful; see the notes after them.", "values": {"filled_shells": {"Cr 3d": {"electrons_per_atom": 5.1, "centre_eV": -2.83, "lower_mark_eV": -4.4, "upper_mark_eV": -1.6}, "Fe 3d": {"electrons_per_atom": 6.8, "centre_eV": -2.74, "lower_mark_eV": -4.3, "upper_mark_eV": -1.1}}, "states_at_the_fermi_level_per_eV_per_atom": 0.067, "mean_states_per_eV_per_atom_in_ranges_from_the_fermi_level": {"−1.5 to 0 eV": 0.43, "−0.3 to 0 eV": 0.033, "0 to 0.3 eV": 0.89, "0 to 1.5 eV": 1.62}, "shares_at_the_fermi_level_percent": {"Fe 3d": 53, "Cr 3d": 40, "the rest": 7}, "states_at_the_fermi_level_per_eV_per_atom_of_its_element": {"Cr 3d": 0.033, "Fe 3d": 0.18}}, "structure": {"cell": {"a": 12.041, "b": 4.139, "c": 2.52, "beta": 98}, "sites": [["Cr", "4i", 0.1982, 0, 0.7962], ["Cr", "4i", 0.4016, 0, 0.5877], ["Fe", "2a", 0, 0, 0]], "relaxed_in": "r²SCAN", "starting_structure": "a calculated one from the Alexandria database"}, "ground_state": {"method": "r²SCAN", "program": "our DFT code", "energy_above_hull_meV_per_atom": 157, "magnetic_order": "antiferromagnetic"}, "notes_on_the_results": {"notes": ["Averaged over about 0.1 eV, the curve that gives the ranges' means has 0.177 at its own Fermi level, so the figures at the Fermi level depend much on how the states are smeared and sampled.", "Within 1.5 eV of the Fermi level the density of states, per eV and atom and averaged over about 0.1 eV, is highest (2.30) at +1.35 eV. Within 1.5 eV of the Fermi level it is lowest (0.035) at −0.15 eV."]}, "run_times": {"this_property": ["Our DFT code, r²SCAN single point with density of states (10 atoms, 384 k-points, 4,046-point k-mesh for the density of states, spin-polarised): 67 s on 16 vCPUs (AMD EPYC)."]}}